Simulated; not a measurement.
{"formula": "CaFeSi2O6", "space_group": "C2/c", "property": "the elastic constants, and the bulk, shear and Young's moduli", "method": {"name": "small strains, starting from the crystal as relaxed in vdW-DF2", "program": "VASP 6.6.1", "run_in": "vdW-DF2", "as_run": ["VASP strained the relaxed crystal, in vdW-DF2."], "in_general": "The cell is strained slightly along each independent direction, its atoms are relaxed, and the elastic constants are read from the stresses, in the ground state's own method and magnetic order. The moduli are Hill's means for a dense polycrystal at 0 K. They say how a perfect crystal gives at first, and nothing of when it yields or breaks. Our DFT code, VASP or ABINIT gives the forces and stresses, and our own scripts fit the constants to them. Outside our DFT code they also relax the atoms, and they correct VASP's stress for its cutoff."}, "notes": ["VASP strained the relaxed crystal, in vdW-DF2."], "structure": {"cell": {"a": 10.089, "b": 9.128, "c": 5.326, "beta": 104.04}, "sites": [["Ca", "4e", 0, 0.1991, 0.25], ["Fe", "4e", 0, 0.5888, 0.25], ["Si", "8f", 0.2111, 0.0938, 0.7674], ["O", "8f", 0.1226, 0.4061, 0.1554], ["O", "8f", 0.134, 0.2457, 0.6718], ["O", "8f", 0.1502, 0.0229, 0.0123]], "relaxed_in": "vdW-DF2", "starting_structure": "a measured one from the Crystallography Open Database"}, "values": {"bulk_modulus_in_GPa": null, "shear_modulus_in_GPa": null, "Young's_modulus_in_GPa": null}, "notes_on_the_results": {"notes": ["Stiffness: no result. A strained cell's calculation didn't finish."]}, "run_times": {"this_calculation": ["The learned potential PET-OMat, finite-difference Hessian to precondition DFT's relaxation, 5 runs (20 atoms): 13 to 17 s each on 4 vCPUs (AMD EPYC), summing to 74 s.", "VASP, vdW-DF2 relaxation in a fixed cell for the elastic constants, 4 runs (20 atoms, 640 k-points, spin-polarised): from 84 min (3 steps) to 4.3 h (5 steps) on 32 vCPUs (AMD EPYC), summing to 9.0 h.", "VASP, vdW-DF2 relaxation in a fixed cell for the elastic constants, unfinished (20 atoms, 640 k-points, spin-polarised): 5.0 h on 32 vCPUs (AMD EPYC).", "Together these used 449 vCPU-hours."]}}